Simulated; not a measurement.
{"formula": "Au2P2S6", "space_group": "C2/m", "property": "one free layer's structure and bands, and the energy to peel it off the crystal", "method": {"name": "r²SCAN+rVV10, with HSE06 for the gap that is marked so", "program": "dft", "known_error": "In our tests its exfoliation energies lay within the wide scatter of measurements for three crystals and 35% under the one measurement for a fourth, the gaps of 11 monolayers were on average a fifth narrower than tunnelling spectra give on a substrate (which itself narrows them), and the ionisation energies of three dichalcogenides were within 0.15 eV of the usual values on a substrate, so that with the narrow gaps their affinities came out 0.4 to 0.6 eV too large, while wide-gap BN's ionisation energy was 1.5 eV too small. Those tests were all without HSE06."}, "notes": ["Here k is in the reciprocal vectors of the layer's cell.", "The layer's other figures leave out spin–orbit coupling.", "The shortest contact between the crystal's layers is S–S.", "The layer was relaxed with about 14 Å of vacuum between its images, keeping its symmetry, and wasn't tested for distortions or unstable vibrations. Its cell is converged to about 0.3% by its stress, with any steps made between relaxations in fixed cells.", "The space group and the ground state are the bulk crystal's, as are the sizes of the errors in the later notes, though their warnings about the method hold for the layer too."], "caution": "Some of these results are doubtful; see the notes after them.", "values": {"exfoliation_energy_meV_per_Å2": 15.9, "exfoliation_energy_meV_per_atom": 52, "layer_band_gap_eV": 0.12, "layer_gap_is_direct": true, "layer_valence_top_at": "a point near k = (0.21, −0.21)", "layer_conduction_bottom_at": "a point near k = (0.21, −0.21)", "layer_band_gap_hse06_eV": 0.12, "layer_band_gap_with_spin_orbit_eV": 0.12, "layer_ionisation_energy_eV": 5.63, "layer_electron_affinity_eV": 5.51, "layer_magnetic_order": "none", "layer_thickness_between_outermost_nuclei_Å": 3.64, "layer_strain_when_freed_percent": {"least": -0.4, "greatest": 0.5}, "layer_spacing_in_the_crystal_Å": 6.55, "shortest_contact_between_layers_Å": 3.53}, "structure": {"free_layer": {"layer_group_in_its_standard_setting": "c2/m11", "cell": {"a": 6.057, "b": 6.057, "gamma": 115.53}, "columns": ["element", "x", "y", "height_Å"], "atoms": [["Au", 0.182, 0.818, 0.0], ["Au", 0.818, 0.182, 0.0], ["P", 0.5382, 0.5382, -1.107], ["P", 0.4618, 0.4618, 1.107], ["S", 0.25, 0.5777, -1.822], ["S", 0.5777, 0.25, -1.822], ["S", 0.8592, 0.8592, -1.383], ["S", 0.1408, 0.1408, 1.383], ["S", 0.4223, 0.75, 1.822], ["S", 0.75, 0.4223, 1.822]], "relaxed_in": "r²SCAN+rVV10"}, "bulk_crystal": {"cell": {"a": 6.427, "b": 10.285, "c": 7.199, "beta": 114.42}, "sites": [["Au", "4g", 0, 0.1827, 0], ["P", "4i", 0.4599, 0, 0.8314], ["S", "4i", 0.2375, 0, 0.2117], ["S", "8j", 0.2155, 0.3366, 0.2775]], "relaxed_in": "r²SCAN+rVV10", "starting_structure": "a calculated one from the Open Quantum Materials Database"}}, "ground_state": {"method": "r²SCAN+rVV10", "program": "dft", "energy_above_hull_meV_per_atom": 38, "magnetic_order": "none"}, "notes_on_the_results": {"notes": ["Where the edges lie is less sure than the gap, since other valleys may come close.", "In HSE06, by the DFT code, at the same positions and without spin–orbit coupling, the layer's gap is 0.12 eV, direct or nearly so. The crystal's gap in HSE06 is zero.", "In the DFT code's r²SCAN+rVV10, the layer's gap is 0.12 eV with spin–orbit coupling and 0.12 eV without. The gaps alone don't show whether it has inverted the bands.", "The remaining notes are on the crystal's structure and ground state.", "The ground state's bands, in r²SCAN+rVV10, touch or overlap only slightly, and that functional can close a real gap."]}, "run_times": {"this_property": ["r²SCAN+rVV10 single point, 11 runs (10 atoms): from 10 s (81 k-points, cell with vacuum) to 27 s (810 k-points) on 16 vCPUs (AMD EPYC), summing to 3.2 min.", "r²SCAN+rVV10 single point, 2 runs (10 atoms, cell with vacuum): 9 s (25 k-points) and 14 s (24 k-points) on 4 vCPUs (AMD EPYC).", "r²SCAN+rVV10 relaxation in a fixed cell, 4 runs (10 atoms, 81 k-points, cell with vacuum): from 11 s (4 steps) to 15 s (5 steps) on 16 vCPUs (AMD EPYC), summing to 54 s.", "r²SCAN+rVV10 single point with band energies, 6 runs (10 atoms, 25 k-points, cell with vacuum): from 9 s (bands at 90 k-points) to 18 s (bands at 54 k-points) on 16 vCPUs (AMD EPYC), summing to 71 s.", "r²SCAN+rVV10 single point with band energies, 2 runs (10 atoms, 25 k-points, bands at 15 k-points, cell with vacuum): 16 to 17 s each on 4 vCPUs (AMD EPYC).", "HSE06 single point with band energies, 3 runs (10 atoms, 30 k-points): from 22 s (bands at 3 k-points) to 24 s (bands at 15 k-points) on 32 vCPUs (AMD EPYC), summing to 69 s.", "HSE06 single point with band energies (10 atoms, 84 k-points, bands at 5 k-points): 21 s on 16 vCPUs (AMD EPYC).", "r²SCAN+rVV10+SOC single point with band energies, 2 runs (10 atoms, 24 k-points, cell with vacuum): 10 s (bands at 14 k-points) and 22 s (with a search for the band edges over many further k-points) on 16 vCPUs (AMD EPYC).", "Together these used 2.3 vCPU-hours."]}}